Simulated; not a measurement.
{"formula": "Ca2Co2Rh2IrB4", "space_group": "Fmmm", "property": "optical response and colour of a metal", "method": {"name": "r²SCAN", "program": "dft", "known_error": "In our tests on 21 metals, its reflectance near 633 nm missed the measured one by 4 percentage points in the median, but by 19 to 28 in copper, TiN and AuAl₂, and in an earlier test by 38 in VN."}, "notes": ["The spectrum is that of independent particles, without local fields or spin–orbit coupling. The free electrons' damping isn't calculated, but taken as 0.1 eV. The transitions between bands are smeared by 0.1 eV, and their lifetimes, which would smooth peaks and dips, are left out.", "A reflectance is a flat surface's at normal incidence, and the colour is that of its mirror reflection in daylight. They and ε are means over polarisations. The film is free-standing and has that mean ε, and the sunlight is AM1.5G. The sphere is far smaller than the wavelength, and a value for a range is a mean over photon energy.", "The lowest plasmon is taken as the first energy at which ε₁ rises through zero with an ε₂ under 2, or under 5 if that zero is sharp. The strongest peak of energy loss can lie far higher. Over 8 eV ε₁ often grazes zero, so the plasmon can be many eV wide, and another zero could have counted. Its energy hasn't been tested against measurement.", "The remaining notes are on the crystal's structure and ground state.", "r²SCAN puts the magnetic metals Cr, Fe and Co too low in energy beside many of their compounds, so one that has been made can seem unstable, most of all where that element is among its competing phases."], "structure": {"cell": {"a": 5.343, "b": 9.719, "c": 10.931}, "sites": [["Ca", "8i", 0, 0, 0.3561], ["Co", "8e", 0.25, 0.25, 0], ["Rh", "8f", 0.25, 0.25, 0.25], ["Ir", "4a", 0, 0, 0], ["B", "16m", 0, 0.1685, 0.1227]], "relaxed_in": "r²SCAN", "starting_structure": "a calculated one from the Open Quantum Materials Database"}, "values": {"unscreened_plasma_energy_of_free_electrons_eV": 3.25, "least_unscreened_plasma_energy_over_polarisations_eV": 2.9, "polarisation_of_plasmon_and_onset": "along a", "lowest_plasmon_eV": 13.95, "interband_onset_eV": null, "reflectance_percent": {"450 nm": 42, "550 nm": 45, "633 nm": 47, "650 nm": 48}, "permittivity_at_633_nm": {"ε1": 0.99, "ε2": 14}, "interband_ε2": {"0.5 eV": 15, "0.75 eV": 25, "1 eV": 25, "1.25 eV": 27, "1.5 eV": 26, "2 eV": 14, "3 eV": 9.9, "5 eV": 6.9}, "colour_CIELAB": {"L*": 73, "a*": -2, "b*": 3, "C*": 4}, "sunlight_absorbed_by_an_opaque_piece_percent": 50, "daylight_through_a_10_nm_film_percent": 32, "width_of_hyperbolic_range_eV": 0.0, "absorption_of_a_small_sphere_in_water_um2_per_um3": {"400 to 700 nm": 18, "700 to 1350 nm": 5.4}, "mean_interband_ε2_from_800_to_2500_nm": 25}, "ground_state": {"method": "r²SCAN", "program": "dft", "energy_above_hull_meV_per_atom": 41, "magnetic_order": "none"}, "notes_on_the_results": {"notes": ["The free electrons' plasma energy is 3.25 eV (3.5 along a, 2.9 along b and 3.4 along c). The plasmon is given for light polarised along a, where the crystal conducts best. That polarisation's ε₁ first rises through zero at 0.63 eV, but with an ε₂ of 14 that is too damped to count as a plasmon. The lowest zero that is sharp, or has little loss, is the plasmon at 13.95 eV.", "Up to 8 eV, the mean ε₂ of the transitions between bands has a local peak of 30 at 0.9 eV. For light polarised along a, the ε₂ of the transitions between bands is already over 1 at 0.3 eV, the lowest energy that is looked at, so no onset is given. A clear window, in which it stays under 1 just above the plasmon, is looked for only where the plasmon lies under 5 eV.", "At 633 nm, depending on the polarisation, it reflects 45% along a, 47% along b and 48% along c, a contrast of 3 points.", "The absorption of a small sphere of it in water has no strong, clear peak between 0.5 and 5 eV, but rises to 55 μm² per μm³ by 5 eV. The sphere's plasmon needs ε₁ near −3.5 and a small ε₂.", "From 5.85 eV to 7.14 eV, ε₁ is negative for one polarisation and positive for another, and that is the widest of several such stretches. But to count as hyperbolic it has to be larger in size than ε₂ in both, and no such range is 0.05 eV wide. Within that stretch it comes nearest at 6.60 eV, where ε is −0.14 + 6.0i along a, 0.95 + 6.5i along b and −0.65 + 6.1i along c."]}, "run_times": {"this_property": ["r²SCAN single point with independent-particle optics (11 atoms, 8×8×8 k-mesh, 140 bands, k·p interpolation between the k-points): 2.4 min on 4 vCPUs (AMD EPYC)."]}}